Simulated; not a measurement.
{"formula": "Ba2BiInSe5", "space_group": "Cmc2_1", "property": "point defect", "of": {"defect": "Mg on In's site"}, "method": {"name": "r²SCAN+rVV10 supercell at one k-point, searched from several starting structures in PBEsol, corrected for its size, and set against HSE06's band edges", "program": "VASP 6.6.1, with our DFT code for the band edges and the permittivity, and pydefect 0.10.1 for the correction", "known_error": "Twenty-four acceptors' levels were 0.26 eV from measured ones on average, and mostly too deep; formation energies were 0.5 eV off for Schottky and Frenkel pairs, nearly all in halides, and a like calculation of neutral oxygen vacancies was 0.8 eV off."}, "notes": ["Charges from +1 to −1 were calculated, in a supercell of 54 atoms whose images lie 11.5 Å apart. There, at one mean-value k-point, away from Γ, VASP relaxed ten defect structures with PBEsol, and then, with r²SCAN+rVV10, the best at each charge that the defect held. A relaxation stops, often at its first step in the second functional, once it is predicted to gain under 4 meV more in the first or 8 meV in the second, and that gain is counted. One that runs out of steps may have up to 50 meV left. The size correction (after Kumagai and Oba) uses a static permittivity of 16 to 37 by axis.", "This Mg has no valence electron left to give once the defect's charge is −1, so at +1 the further holes are on the host's atoms. Only the nearest neighbours are listed, so longer bonds may be left out."], "caution": "Some of these results are doubtful; see the notes after them.", "structure": {"cell": {"a": 4.325, "b": 19.093, "c": 13.23}, "sites": [["Ba", "4a", 0, 0.1134, 0], ["Ba", "4a", 0, 0.129, 0.3735], ["Bi", "4a", 0, 0.2163, 0.6632], ["In", "4a", 0, 0.442, 0.2438], ["Se", "4a", 0, 0.045, 0.6322], ["Se", "4a", 0, 0.2847, 0.0177], ["Se", "4a", 0, 0.3125, 0.32], ["Se", "4a", 0, 0.3585, 0.6843], ["Se", "4a", 0, 0.4957, 0.914]], "relaxed_in": "r²SCAN+rVV10", "starting_structure": "a measured one from the Crystallography Open Database"}, "values": {"host_band_gap_eV": 1.78, "stable_charges": [1, -1], "further_charges_may_be_stable": true, "transition_levels": [{"charges": "+1/-1", "above_valence_band_eV": 0.24, "below_conduction_band_eV": 1.54}], "formation_energy_with_fermi_level_at_valence_band_top_eV": {"+1": 0.39, "-1": 0.88}, "formation_energy_with_fermi_level_in_mid_gap_eV": -0.01, "growth_for_these_energies": {"favours_the_defect": "most", "chemical_potentials_from_elements_at_0_K_eV": {"Mg": -2.82, "In": -1.99}, "in_equilibrium_with": ["solid MgSe from the Materials Project", "solid BaBiSe₃ from Alexandria", "solid Ba₂MgSe₃ (structure by analogy)"]}}, "ground_state": {"method": "r²SCAN+rVV10", "program": "our DFT code", "energy_above_hull_meV_per_atom": 0, "magnetic_order": "none"}, "notes_on_the_results": {"notes": ["Aligned by the mean electrostatic potential, HSE06's valence-band top lies 0.20 eV below r²SCAN+rVV10's, and its conduction-band bottom 0.18 eV above r²SCAN+rVV10's, whose gap is 1.40 eV with the supercell's settings. These values leave out spin–orbit coupling, which narrows the ground state's gap by 0.10 eV. Unless it is said below, a deep level stays put while those edges move, so its depth changes by that edge's shift.", "The level (+1/−1) takes more than one electron at once, but there the charge 0 lies 0.09 eV higher with its hole self-trapped (and its self-interaction taken out), so near that a negative U isn't shown.", "At a charge of −1, it has 4 Se at 2.50 to 2.66 Å, where In had 4 Se at 2.55 to 2.67 Å. At a charge of +1, it has 5 Se at 2.55 to 2.90 Å, where In had 4 Se at 2.55 to 2.67 Å, and lies 0.9 Å off the site, and one Se atom has moved 1.0 Å towards the defect's site, and two Se have formed a bond of 2.42 Å.", "These further numbers aren't settled. The distortion that traps the hole costs 0.76 eV, so that its light would peak at 0.88 eV.", "With the Fermi level at the valence-band top, the formation energy is 0.73 eV at a charge of 0. By these runs that charge is never stable.", "With the Fermi level less than 0.90 eV below the conduction-band bottom its energy is below zero, so it would form until it had pushed the Fermi level back.", "The remaining notes are on the crystal's structure and ground state.", "Spin–orbit coupling narrows the gap in r²SCAN+rVV10 little, if at all. In our tests on such compounds of Pb, Bi or Po, that gap was typically 20 to 30% narrower than HSE06's, which may itself be too wide."]}, "run_times": {"this_property": ["Our DFT code, r²SCAN single point, 2 runs (18 atoms): 53 s (20 k-points) and 2.5 min (80 k-points) on 4 vCPUs (Intel Xeon).", "Our DFT code, r²SCAN single point with band energies (18 atoms, 20 k-points, bands at 48 k-points): 37 s on 16 vCPUs (AMD EPYC).", "Our DFT code, r²SCAN single point with band energies, 3 runs (18 atoms): from 70 s (20 k-points, bands at 6 k-points) to 82 s (60 k-points, bands at 4 k-points) on 4 vCPUs (Intel Xeon), summing to 3.9 min.", "Our DFT code, HSE06 single point with band energies (18 atoms, 24 k-points, bands at 1 k-point): 3.5 min on 32 vCPUs (AMD EPYC).", "Our DFT code, r²SCAN DFPT Γ-point phonons, permittivity and Born charges with their ground state (18 atoms, 40 k-points, further k-points of its own for the field's response): 18 min on 4 vCPUs (Intel Xeon 6975P-C).", "pydefect, finite-size charge corrections, 16 runs: 2 to 4 s each on 4 vCPUs, summing to 44 s.", "Its runs, timed or not, include those on the perfect crystal, and any on an element, but not those behind its hull of competing phases."]}}